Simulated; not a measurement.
{"material": "amorphous Sr₀.₇Si₀.₃O₁.₃ on 4H-SiC", "family": "amorphous insulators on GaN and silicon carbide", "design": {"channel": "4H-SiC", "host": "Sr", "guest": "Si", "share": 0.3, "nitrogen": 0}, "what": "one cell of amorphous Sr₀.₇Si₀.₃O₁.₃", "formula": "Sr32O60Si14", "method": "Quenched from the melt with the learned potential PET-MAD, which also gave the vibrations, and relaxed with its cell in r²SCAN (our DFT code). The gap with vibrations is from one snapshot, so its difference from the gap at rest is noisy. A gap is at Γ. It passes over one filled level for every 20 anions, and up to as many empty ones that are spread over fewer than ten atoms. Our DFT code is version 0.2.0, and VASP is version 6.6.1, in our patched build r10. PET-MAD gives forces in two ways, as the gradient of its energy and by a quicker direct prediction, which needn't agree with it. This cell was quenched with the gradient, and the glasses in the method's own check against measurements with the direct forces. The optical permittivity is from r²SCAN in VASP.", "check_against_measurements": {"summary": "Barriers for holes were compared with 18 photoemission values from three groups, mostly of simple oxides on GaN. A change of insulator within one group's values was 0.63 eV off, against 1.03 eV for predicting no change, but among the metal oxides alone it was hardly better than predicting no change. Barriers for electrons failed the same check (1.6 eV off, no better than no change), and oxynitrides, the interface's own dipole and the other properties are unchecked.", "properties": {"barrier for holes": {"bar": "missed, with an error in a change of 0.63 eV, where 0.5 was allowed and predicting no change gives 1.03", "least_change_taken_as_resolved": "0.65 eV"}}, "failed": {"barrier for electrons": "an error in a change of 1.63 eV, against a bar of 0.50 and 1.60 for predicting no change"}}, "known_limit": "Against 12 measured cases on GaN and SiC, ten of this method's conduction edges were within about 0.8 eV, as often high as low. MgO's was about 3 eV too low, and that of an oxide of Al and Ti 1.5 eV too high. So a change in the barrier for electrons between insulators was no better than predicting none.", "caveats": ["By our own rule, a cell is partly crystallised if its cations' strongest Bragg peak is over half a perfect crystal's. Glassy ones have 0.15 to 0.4 of it, and some lie between.", "The hybrid's gaps of these glasses can miss those of real films by about 2 eV either way. Silica's is 9.9 eV against a measured 8.9 (Afanas'ev and Stesmans, 2000), and MgO's barriers on GaN are 2.3 eV for holes and 0.1 for electrons, against a measured 1.2 and 2.8 (Supardan and colleagues, 2019)."], "quench_ps": 13.8, "partly_crystallised": false, "density_g_cm3": 3.772, "optical_permittivity_zz": 2.746, "gap_ev": {"r2scan": 3.244, "hse06": 4.232, "dielectric_dependent_pbe0": 5.962, "dielectric_dependent_pbe0_with_vibrations": 5.761}, "cations": {"Si": {"anions_around": 4.0, "median_bond_angstrom": 1.637}, "Sr": {"anions_around": 5.75, "median_bond_angstrom": 2.532}}, "largest_force_left_ev_angstrom": 0.049, "structure_from_learned_potential": {"lattice_angstrom": [[12.301, 0.0, 0.0], [0.0, 12.301, 0.0], [0.0, 0.0, 12.301]], "sites_fractional": [["Si", 0.7107, 0.7452, 0.4666], ["O", 0.591, 0.3288, 0.355], ["O", 0.3333, 0.5795, 0.1519], ["Si", 0.9313, 0.1492, 0.4828], ["Sr", 0.099, 0.0392, 0.7561], ["O", 0.1652, 0.3664, 0.1861], ["O", 0.6329, 0.8813, 0.2324], ["Sr", 0.3159, 0.6277, 0.5274], ["O", 0.8197, 0.7724, 0.3983], ["O", 0.6845, 0.2727, 0.8199], ["O", 0.945, 0.634, 0.203], ["O", 0.0322, 0.1677, 0.3986], ["O", 0.6447, 0.7824, 0.0455], ["O", 0.5841, 0.1841, 0.656], ["Sr", 0.0563, 0.7326, 0.6717], ["Si", 0.2358, 0.8296, 0.2845], ["Sr", 0.7461, 0.7119, 0.2258], ["O", 0.7074, 0.9123, 0.7544], ["Si", 0.3263, 0.8522, 0.6549], ["Sr", 0.3656, 0.3506, 0.4716], ["O", 0.698, 0.371, 0.6263], ["Si", 0.4813, 0.4996, 0.6935], ["Sr", 0.6833, 0.0635, 0.1769], ["Sr", 0.6444, 0.0666, 0.8382], ["Sr", 0.6985, 0.3761, 0.1841], ["O", 0.0873, 0.7092, 0.8728], ["O", 0.3835, 0.7163, 0.988], ["Sr", 0.168, 0.5374, 0.2726], ["O", 0.5484, 0.2362, 0.1569], ["O", 0.9138, 0.4369, 0.8151], ["O", 0.2243, 0.478, 0.4476], ["O", 0.0219, 0.8533, 0.5286], ["Sr", 0.0062, 0.7511, 0.3703], ["Si", 0.5621, 0.8438, 0.1273], ["O", 0.2959, 0.2411, 0.6009], ["Sr", 0.8085, 0.3704, 0.9563], ["O", 0.2837, 0.0882, 0.0393], ["O", 0.7717, 0.0308, 0.997], ["O", 0.9786, 0.8767, 0.7951], ["Sr", 0.6838, 0.1907, 0.4818], ["Si", 0.0508, 0.8325, 0.8991], ["O", 0.9778, 0.8271, 0.0098], ["Si", 0.9023, 0.513, 0.2403], ["Sr", 0.5989, 0.6171, 0.9484], ["Sr", 0.845, 0.9249, 0.5844], ["Sr", 0.8843, 0.2558, 0.7138], ["O", 0.875, 0.2661, 0.5121], ["Sr", 0.0939, 0.9683, 0.0974], ["O", 0.2517, 0.7456, 0.6844], ["O", 0.9946, 0.5462, 0.6531], ["Sr", 0.2631, 0.6308, 0.8515], ["Sr", 0.7835, 0.5571, 0.7213], ["Si", 0.6207, 0.3015, 0.7067], ["O", 0.9847, 0.4594, 0.3276], ["Sr", 0.0592, 0.3796, 0.4953], ["O", 0.3388, 0.2895, 0.9576], ["O", 0.3221, 0.9222, 0.3225], ["O", 0.2506, 0.9591, 0.6287], ["O", 0.7875, 0.2209, 0.0882], ["O", 0.4854, 0.5005, 0.5606], ["O", 0.2471, 0.1435, 0.8286], ["O", 0.4065, 0.8124, 0.5559], ["O", 0.9625, 0.1035, 0.0933], ["O", 0.2672, 0.7914, 0.1564], ["O", 0.1245, 0.4923, 0.8312], ["O", 0.7327, 0.6651, 0.5702], ["O", 0.8936, 0.183, 0.8984], ["O", 0.7782, 0.5222, 0.2893], ["O", 0.4101, 0.8873, 0.7532], ["Sr", 0.3844, 0.0643, 0.2027], ["O", 0.4468, 0.1146, 0.8938], ["Sr", 0.6595, 0.4992, 0.4602], ["Sr", 0.0092, 0.2719, 0.2114], ["Sr", 0.7987, 0.8435, 0.9138], ["O", 0.4748, 0.7515, 0.1777], ["Sr", 0.3565, 0.9141, 0.9395], ["Sr", 0.9631, 0.6052, 0.9882], ["O", 0.6301, 0.4463, 0.0226], ["O", 0.8329, 0.0697, 0.4419], ["O", 0.7915, 0.641, 0.8982], ["O", 0.6218, 0.6851, 0.3875], ["O", 0.391, 0.2539, 0.2959], ["O", 0.1178, 0.8908, 0.279], ["O", 0.6584, 0.8582, 0.5122], ["Si", 0.3246, 0.1591, 0.9343], ["Sr", 0.5357, 0.2961, 0.9555], ["O", 0.8945, 0.4377, 0.1292], ["O", 0.2245, 0.7229, 0.3608], ["Sr", 0.2494, 0.3401, 0.7627], ["O", 0.1535, 0.915, 0.9141], ["Si", 0.8598, 0.1311, 0.0149], ["O", 0.5122, 0.3741, 0.742], ["Sr", 0.5785, 0.7893, 0.679], ["Si", 0.521, 0.2368, 0.2881], ["Sr", 0.5027, 0.8533, 0.3864], ["Si", 0.3635, 0.7015, 0.1177], ["O", 0.0603, 0.3439, 0.6912], ["O", 0.5007, 0.9506, 0.0813], ["O", 0.3552, 0.5152, 0.7261], ["O", 0.5636, 0.5868, 0.7504], ["Si", 0.0276, 0.4597, 0.749], ["Sr", 0.3894, 0.1025, 0.6817], ["O", 0.5572, 0.1166, 0.3325], ["Sr", 0.1365, 0.9964, 0.4663], ["Sr", 0.3357, 0.3737, 0.1353], ["O", 0.977, 0.0958, 0.5998]]}, "structure_after_r2scan": {"lattice_angstrom": [[12.43, -0.312, -0.102], [-0.312, 12.236, 0.466], [-0.102, 0.466, 12.06]], "sites_fractional": [["Si", 0.7401, 0.7713, 0.4578], ["O", 0.574, 0.3252, 0.3666], ["O", 0.3353, 0.5589, 0.1567], ["Si", 0.922, 0.156, 0.4959], ["Sr", 0.1174, 0.0459, 0.7115], ["O", 0.1549, 0.3557, 0.2054], ["O", 0.6105, 0.8879, 0.2197], ["Sr", 0.3025, 0.6258, 0.5303], ["O", 0.8165, 0.821, 0.3533], ["O", 0.6702, 0.2612, 0.8299], ["O", 0.9349, 0.6385, 0.2061], ["O", 0.0297, 0.1771, 0.4209], ["O", 0.6566, 0.7701, 0.0485], ["O", 0.5627, 0.2118, 0.646], ["Sr", 0.0453, 0.744, 0.6485], ["Si", 0.2466, 0.8239, 0.2626], ["Sr", 0.7431, 0.6978, 0.2217], ["O", 0.701, 0.9371, 0.7608], ["Si", 0.3282, 0.8585, 0.6381], ["Sr", 0.3603, 0.3444, 0.4756], ["O", 0.7028, 0.3886, 0.6425], ["Si", 0.483, 0.5107, 0.6882], ["Sr", 0.7586, 0.0116, 0.2671], ["Sr", 0.6278, 0.0535, 0.8873], ["Sr", 0.6928, 0.36, 0.1938], ["O", 0.0799, 0.7123, 0.8583], ["O", 0.3823, 0.6993, 0.9767], ["Sr", 0.1649, 0.5341, 0.2699], ["O", 0.5146, 0.2549, 0.1641], ["O", 0.9109, 0.4472, 0.8226], ["O", 0.226, 0.4727, 0.4501], ["O", 0.0355, 0.8887, 0.5049], ["Sr", 0.0062, 0.7806, 0.3512], ["Si", 0.5656, 0.8328, 0.1092], ["O", 0.2656, 0.2354, 0.6089], ["Sr", 0.807, 0.3594, 0.9659], ["O", 0.2879, 0.0704, 0.0487], ["O", 0.7657, 0.014, 0.0356], ["O", 0.9726, 0.8802, 0.7737], ["Sr", 0.6758, 0.1832, 0.4911], ["Si", 0.0475, 0.8352, 0.8802], ["O", 0.9818, 0.8291, 0.9963], ["Si", 0.8977, 0.5109, 0.2459], ["Sr", 0.6063, 0.6156, 0.9377], ["Sr", 0.8489, 0.9302, 0.6098], ["Sr", 0.8719, 0.2484, 0.7312], ["O", 0.8626, 0.2696, 0.5137], ["Sr", 0.0951, 0.991, 0.0691], ["O", 0.2417, 0.7558, 0.6697], ["O", 0.0081, 0.5476, 0.6498], ["Sr", 0.2532, 0.6321, 0.8403], ["Sr", 0.7932, 0.5731, 0.7127], ["Si", 0.6152, 0.3114, 0.7139], ["O", 0.982, 0.4566, 0.3335], ["Sr", 0.0618, 0.3735, 0.5056], ["O", 0.327, 0.2832, 0.9639], ["O", 0.3482, 0.9031, 0.2949], ["O", 0.268, 0.9701, 0.5956], ["O", 0.7847, 0.2089, 0.1209], ["O", 0.4805, 0.5044, 0.5537], ["O", 0.2442, 0.136, 0.8341], ["O", 0.4112, 0.8106, 0.5516], ["O", 0.948, 0.0861, 0.1355], ["O", 0.274, 0.7707, 0.141], ["O", 0.1259, 0.4839, 0.8387], ["O", 0.8125, 0.7224, 0.5627], ["O", 0.8844, 0.1799, 0.9309], ["O", 0.7744, 0.5094, 0.2947], ["O", 0.4053, 0.8937, 0.7441], ["Sr", 0.4442, 0.0405, 0.1752], ["O", 0.4433, 0.1231, 0.9024], ["Sr", 0.6548, 0.4867, 0.4601], ["Sr", 0.992, 0.2712, 0.2281], ["Sr", 0.8025, 0.8537, 0.9164], ["O", 0.4806, 0.732, 0.1667], ["Sr", 0.3393, 0.8994, 0.9319], ["Sr", 0.9535, 0.6101, 0.9869], ["O", 0.6429, 0.4441, 0.0202], ["O", 0.8286, 0.0745, 0.4441], ["O", 0.7913, 0.6555, 0.8857], ["O", 0.6551, 0.6806, 0.4064], ["O", 0.3821, 0.2173, 0.3275], ["O", 0.141, 0.8991, 0.2473], ["O", 0.6682, 0.8682, 0.4995], ["Si", 0.3215, 0.153, 0.9411], ["Sr", 0.5227, 0.3089, 0.9578], ["O", 0.8896, 0.4413, 0.1336], ["O", 0.2159, 0.7217, 0.3526], ["Sr", 0.2393, 0.3384, 0.7702], ["O", 0.1501, 0.9214, 0.8875], ["Si", 0.8484, 0.1201, 0.0504], ["O", 0.5156, 0.3878, 0.751], ["Sr", 0.5759, 0.813, 0.6772], ["Si", 0.5089, 0.2276, 0.3002], ["Sr", 0.5054, 0.8168, 0.3798], ["Si", 0.3667, 0.6819, 0.1099], ["O", 0.0465, 0.3395, 0.7083], ["O", 0.5078, 0.9241, 0.0296], ["O", 0.3602, 0.524, 0.7266], ["O", 0.5716, 0.6025, 0.7303], ["Si", 0.0256, 0.4589, 0.7561], ["Sr", 0.3879, 0.111, 0.6877], ["O", 0.5751, 0.116, 0.3286], ["Sr", 0.1635, 0.02, 0.4244], ["Sr", 0.322, 0.3481, 0.1508], ["O", 0.9504, 0.1064, 0.6236]]}, "run_times": ["r²SCAN and HSE06 on the channel's crystal in our DFT code (8 atoms): 8 s on 16 vCPUs (Intel Xeon).", "melt and quench of the insulator on the channel with PET-MAD, 10 runs (279 atoms): 825 to 1,529 s each on 16 vCPUs (AMD EPYC, Intel Xeon).", "r²SCAN relaxation of the stack in our DFT code, 10 runs (375 atoms): 237 to 574 s each on 16 vCPUs (Intel Xeon).", "melt, quench and vibrations of the glass with PET-MAD, on its energy's gradient, 6 runs (106 atoms): 2,519 to 3,505 s each on 4 vCPUs (AMD EPYC).", "r²SCAN relaxation of the glass in our DFT code, 6 runs (106 atoms): 272 to 932 s each on 16 vCPUs (AMD EPYC, Intel Xeon).", "levels of the glass in our DFT code, once with HSE06 and twice with dielectric-dependent PBE0, 6 runs (106 atoms): 210 to 1,200 s each on 16 vCPUs (AMD EPYC, Intel Xeon)."]}